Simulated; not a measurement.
{"formula": "InSb3S6", "space_group": "P2_1/m", "property": "dielectric response", "method": {"name": "r²SCAN perturbation theory for the field, and r²SCAN+rVV10 finite displacements for the vibrations, at 0 K", "program": "dft", "known_error": "In our tests against measurements, in r²SCAN, electronic permittivities of main-group and closed-shell compounds were typically 4% too high (65 crystals), and static ones from 20 to 40 were 16% off (20, mostly measured at room temperature)."}, "notes": ["In our tests on crystals that have gaps under 1.5 eV and no Pb or Bi, the electronic permittivity was up to 40% off.", "The indices and the reflectance, at normal incidence, hold well below the gap and above the vibrations, and the polarisability is by Clausius and Mossotti's relation. A single permittivity is a mean over directions, and the single index and the reflectance follow from the mean electronic permittivity. The principal indices are listed lowest first, and the birefringence is their spread.", "Tensors have x along a and y in the plane of a and b, and a Born tensor is that of the atom at its site's listed position, with a row for each direction of the field. An element's sites are numbered in the structure's order.", "The listed frequencies are harmonic, at Γ and transverse, with each degenerate set given once. Stability away from Γ wasn't calculated.", "The values leave out spin–orbit coupling.", "The remaining notes are on the crystal's structure and ground state.", "The gap in r²SCAN+rVV10 is typically 20 to 30% too narrow, by our tests."], "caution": "Some of these results are doubtful; see the notes after them.", "values": {"static_permittivity": 25.2, "electronic_permittivity": 7.63, "ionic_permittivity": 17.6, "refractive_index": 2.76, "principal_refractive_indices": [2.438, 2.815, 3.004], "birefringence": 0.566, "reflectance_below_the_gap": 0.219, "electronic_polarisability_Å3_per_formula_unit": 45.5, "static_permittivity_tensor": [[16.7, 0, 7.2], [0, 39.5, 0], [7.2, 0, 19.5]], "electronic_permittivity_tensor": [[6.58, 0, 0.93], [0, 9.02, 0], [0.93, 0, 7.28]], "born_charges_e": [{"site": "In", "mean": 3.26, "tensor": [[1.36, 0, -0.49], [0, 4.24, 0], [-1.02, 0, 4.19]]}, {"site": "Sb1", "mean": 3.04, "tensor": [[1.67, 0, 1.32], [0, 3.55, 0], [1.2, 0, 3.9]]}, {"site": "Sb2", "mean": 3.86, "tensor": [[2.68, 0, 1.54], [0, 5.63, 0], [1.76, 0, 3.27]]}, {"site": "Sb3", "mean": 4.0, "tensor": [[4.93, 0, -0.02], [0, 5.04, 0], [0.34, 0, 2.02]]}, {"site": "S1", "mean": -2.66, "tensor": [[-2.4, 0, -0.06], [0, -3.2, 0], [-0.25, 0, -2.38]]}, {"site": "S2", "mean": -2.2, "tensor": [[-1.25, 0, 0.08], [0, -3.66, 0], [0.29, 0, -1.69]]}, {"site": "S3", "mean": -2.71, "tensor": [[-1.81, 0, -1.14], [0, -3.35, 0], [-1.3, 0, -2.96]]}, {"site": "S4", "mean": -2.63, "tensor": [[-3.11, 0, -0.73], [0, -2.57, 0], [-0.33, 0, -2.21]]}, {"site": "S5", "mean": -1.65, "tensor": [[-0.83, 0, -0.35], [0, -2.98, 0], [-0.42, 0, -1.15]]}, {"site": "S6", "mean": -2.31, "tensor": [[-1.25, 0, -0.16], [0, -2.71, 0], [-0.27, 0, -2.98]]}], "infrared_active_frequencies_cm-1": [13, 32, 38, 44, 53, 53, 68, 91, 102, 112, 114, 131, 151, 194, 209, 212, 218, 227, 236, 259, 267, 281, 287, 299, 317, 323, 337], "permittivity_that_each_adds": [0.56, 1.38, 0.03, 0.07, 1.69, 0.76, 1.4, 0.24, 2.31, 0.97, 4.35, 0.01, 0.24, 0.02, 1.43, 0.39, 0.24, 0.51, 0.19, 0.28, 0.09, 0.03, 0.25, 0.08, 0.02, 0.03, 0.02], "other_optical_frequencies_cm-1": [24, 36, 37, 52, 52, 55, 58, 61, 76, 82, 113, 120, 146, 147, 159, 173, 207, 207, 214, 217, 227, 256, 265, 279, 285, 296, 298, 317, 329, 336], "highest_polar_longitudinal_frequency_cm-1": 340}, "structure": {"cell": {"a": 12.281, "b": 3.746, "c": 12.401, "beta": 104.09}, "sites": [["In", "2e", 0.055, 0.25, 0.2737], ["Sb", "2e", 0.2428, 0.25, 0.5917], ["Sb", "2e", 0.5589, 0.25, 0.1437], ["Sb", "2e", 0.8386, 0.25, 0.9449], ["S", "2e", 0.0228, 0.25, 0.8869], ["S", "2e", 0.2344, 0.25, 0.1989], ["S", "2e", 0.2786, 0.25, 0.8033], ["S", "2e", 0.5981, 0.25, 0.9575], ["S", "2e", 0.6254, 0.25, 0.4225], ["S", "2e", 0.9477, 0.25, 0.5994]], "relaxed_in": "r²SCAN+rVV10", "starting_structure": "a calculated one from the Alexandria database"}, "ground_state": {"method": "r²SCAN+rVV10", "program": "dft", "energy_above_hull_meV_per_atom": 104, "magnetic_order": "none"}, "notes_on_the_results": {"notes": ["The least direct gap is only 1.47 eV in r²SCAN+rVV10, whose gaps are usually too narrow, so the electronic permittivity and the figures that grow with it may be too large. In our tests r²SCAN's ε∞ was 7% above measurement in GaAs, but 29% in Cu₂O, whose band edge has d states.", "Of the 17.6 that the ions add to the mean permittivity, 4.35 comes from the vibration at 114 cm⁻¹ (kinetic energy 65% S and 34% Sb), 2.31 from that at 102 cm⁻¹ (75% S and 25% Sb) and 1.69 from that at 53 cm⁻¹ (57% Sb, 24% In and 19% S). The lowest vibration that adds 0.1 or more is at 13 cm⁻¹ (57% Sb and 34% S), and adds 0.56. The polar vibrations' mean frequency, weighted by what each adds and taken over inverse squares, is 52 cm⁻¹.", "The lowest optical vibration's kinetic energy is 57% Sb and 34% S, and the highest one's 80% S and 20% Sb.", "The lowest frequency is too near zero to tell whether the crystal would distort, since for such a vibration a real one under 20 cm⁻¹ can't be told from an imaginary one.", "The structure's symmetry forbids piezoelectricity."]}, "run_times": {"this_property": ["r²SCAN+rVV10 finite-difference Γ-point phonons with their ground state (20 atoms, 42 k-points): 4.5 min on 16 vCPUs (AMD EPYC).", "r²SCAN DFPT permittivity and Born charges with their ground state (20 atoms, 42 k-points, further k-points of its own for the field's response): 1.9 min on 16 vCPUs (AMD EPYC).", "Together these used 1.7 vCPU-hours."]}}